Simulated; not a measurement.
{"property": "core-level binding energies and their shifts (XPS)", "surface": "α-cristobalite SiO₂(101) with 4.9 NH₂ per nm²", "species": "What this step leaves on the surface.", "step": "First ligand exchange, on α-cristobalite SiO₂(101) with 4.9 NH₂ per nm²: AlCl₃ monomer binds at N–H and loses Cl as HCl", "equation": "N–H* + AlCl₃ → N–AlCl₂* + HCl", "notation": "A star marks what is bound to the surface. AlCl₃ arrives as a monomer. Such compounds can form dimers or chains, and the energies leave out what it takes to part those.", "molecules": ["AlCl₃, aluminium trichloride", "HCl, hydrogen chloride"], "structure_from": "r²SCAN+rVV10 in our DFT code relaxed it, after a search with a learned potential. In that functional the step's energy is -0.95 eV, where a negative one is downhill. That doesn't show that the step occurs, and the product may have lower forms.", "series": ["Core levels after a step on several surfaces: AlCl₃ monomer binds at X–H and loses Cl as HCl, changing the surface", "Core levels after a step on α-cristobalite SiO₂(101) with 4.9 NH₂ per nm²: MCl₃ binds at N–H and loses Cl as HCl, changing the central atom M", "Core levels after a step on α-cristobalite SiO₂(101) with 4.9 NH₂ per nm²: AlL₃ binds at N–H and loses L as HL, changing the ligand L"], "slab": "The slab was cut from the bulk crystal, with two sheets of tetrahedra. Its lowest layers are held at the bulk's places, and their cut bonds are capped with H. Its top was annealed with the learned potential PET-MAD-S 1.6, and r²SCAN+rVV10 then chose among several forms. Here its cell has 56 O, 32 Si, 8 N, 23 H, Al and 2 Cl in all, on 1.63 nm², which makes 0.61 of the added species per nm². Its top sheet keeps the crystal's tilts. In r²SCAN+rVV10 another pattern of tilts is lower, by 9 meV for each NH₂. The clean face is metastable, as a rearranged form of a slab of 120 atoms lies about 0.1 eV lower in r²SCAN+rVV10.", "definition": "A binding energy is the energy that takes one electron out of that atom's core shell, with the other electrons relaxed and the nuclei held, as in the main line of an X-ray photoelectron spectrum (XPS). It counts from the clean face's vacuum level, with the substrate's own lines held where they are on the clean face, as spectra are aligned in practice. A measured spectrum counts from the sample's Fermi level, and so lies several eV lower, so it's the distances between the lines here, the substrate's included, that compare with one. A shift is this line less the other, so that a positive one is a higher binding energy. Its initial-state part is the change in the depth of the shell's Kohn–Sham level without a hole, and its final-state part is the rest, which is negative where the hole is better screened. Satellites, multiplets and vibrations are left out.", "method": "Plane-wave PAW DFT in VASP 6.6.1, in r²SCAN, HSE06 and PBEsol, all on that one structure, with a cutoff of 450 eV, real-space projectors, Gaussian smearing of 0.05 eV, the Γ point, and the Coulomb kernel cut off across the vacuum. The PAW files are O, Si_GW, N_GW, H, Al_GW and Cl_GW. Each energy is the difference of two self-consistent total energies, with and without the hole (ΔSCF). The hole is spherical and has no spin, and the rest of the core is frozen. The runs have no spin. The electron leaves the slab. Our own classical correction turns the thin slab, with a hole in every cell, into a thick solid with one hole. It treats the hole as a charge in a layered dielectric (after Komsa and Pasquarello, Phys. Rev. Lett. 110, 095505, 2013), whose permittivity is the slab's own answer to a field in r²SCAN. With a hole the bands' fillings are held, with few or no empty bands, so VASP's warnings of too few bands and of their order are expected. The energy is minimised until a step gains under 3 meV, or for at most 16 steps (twice, if those still gain over 30), in PBEsol from the ground state's orbitals, and then in each other functional from the last one's. That aims at the state which grows out of the ground state, though where the hole pulls an empty level down, electrons can drift into it. Charges are Bader's, from critic2, and count the hole's own. They're only a rough guide to a shift, since a hole makes its atom's basin swell, and the border between two atoms of one element moves easily. So a species' gain of Bader electrons overstates what the hole draws from the slab, most of all where its atom is bonded to the surface. A bond here is a distance within about 0.4 Å of the sum of two covalent radii. For H that is 0.3 Å, so a line's fragment may be named without an H that bridges to the surface.", "scale": "The calculation gives only differences, so each functional is made to match one measured line of each element, which no shift depends on: Al 2p3/2 at 72.7 eV from the Fermi level in aluminium (as given by Preobrajenski et al., 2021), with HSE06 made to match r²SCAN on AlCl3 gas instead; Cl 2p3/2 at 207.39 eV in HCl gas (as given by Beach, 1985); N 1s at 405.52 eV in NH3 gas (as given by Jana and Herbert, 2023); O 1s at 539.9 eV in H2O gas (as given by Ozaki et al., 2016); Si 2p3/2 at 107.1 eV in SiH4 gas (our estimate from the 107.3 eV that Ozaki et al., 2016 give for Si 2p, which we take for the doublet's centre). ", "known_errors": "Our lab check was on OH, water and small molecules on oxides, half of them on TiO₂. r²SCAN missed 14 measured shifts between two lines of one element in one sample by 0.30 eV on average, or 11% of their mean size (HSE06 by 0.31 eV and PBEsol by 0.29 eV), and by 1.1 at most, and had the right sign in 14 of the 14 of 0.2 eV or more. It missed 4 distances between lines of unlike elements by 0.34 eV on average, or 0.16% (HSE06 by 0.26 eV and PBEsol by 0.53 eV), and by 0.5 at most. That met our own marks. It had no case like this one, with such a species on this sort of substrate, so these values' errors may be larger. The scale of Al is set in a metallic crystal, and carries over to other materials less well. On such scales r²SCAN's binding energies of gases were off from measurements by -0.1 to +0.1 eV for Sn, -1.2 to -0.3 eV for Ti, -1.1 to -0.3 eV for Cr, +0.3 to +0.4 eV for Fe and +0.2 to +0.9 eV for Co (at most 0.3%), and no other element was tested. A distance between such a line and another element's has that error too, and shifts between like compounds should be surer. On the molecules by which we chose the PAW files, r²SCAN's shifts differed on average from those of all-electron PySCF, whose whole core relaxes, by 0.15 eV for Al (6%; 6 molecules; 0.09 eV in the final-state part alone), 0.09 eV for Cl (3%; 7 molecules; 0.03 eV in the final-state part alone), 0.04 eV for N (1%; 8 molecules; 0.02 eV in the final-state part alone), 0.03 eV for O (2%; 8 molecules; 0.05 eV in the final-state part alone) and 0.18 eV for Si (7%; 6 molecules; 0.11 eV in the final-state part alone). In tests on a few insulators and semiconductors, a line moved by 0.03 eV on average and 0.16 at most with the holes twice as far apart, at the same coverage (21 holes, in PBEsol); by 0.03 eV on average and 0.10 at most with a thicker slab (9 holes, in PBEsol); by 0.01 eV on average and 0.08 at most with a finer k-mesh (15 holes, in PBEsol); by 0.03 eV on average and 0.13 at most with a cutoff of 600 eV and exact projectors (9 holes, in r²SCAN). Between our thin slabs of one compound, the distance of the substrate's own lines from each other varies by up to about 0.4 eV (0.7 in SrTiO₃). No shift of a surface species from a free molecule was checked against measurements, and such a one also has the error of the face's vacuum level. The lines are for this coverage, and include the field of the species in the other cells. In three PBEsol tests outside metals, a quarter of the coverage moved a line by 0.14 to 0.37 eV, or 14 to 27% of the species' change to the vacuum level. A line also depends on its structure: bonds 0.02 Å shorter moved one molecule's Hf 4f by 0.22 eV.", "substrate": {"about": "Its own lines are of a hole on one atom near the clean slab's middle, which is only 4 Å under its outermost atoms, moved by their initial-state shifts to the mean of that element's atoms there.", "binding_energy_eV": {"Si 2p3/2": {"r²SCAN": 107.02, "HSE06": 107.04, "PBEsol": 106.8}, "O 1s": {"r²SCAN": 536.35, "HSE06": 536.3, "PBEsol": 536.35}}, "electronic_permittivity_in_the_slab's_middle_in_r²SCAN": 2.2, "change_of_the_vacuum_level_from_the_clean_face's_in_r²SCAN_eV": 1.1}, "lines": [{"line": "Al 2p3/2", "atom": "Al1", "which_is": "Al in AlCl2, bonded to 2 Cl, and to 2 N of the surface", "atoms_like_it_with_itself": 1, "bond_lengths_ang": {"Cl": [2.14, 2.14], "surface N": [1.81, 1.99]}, "height_over_the_clean_face's_outermost_heavy_atom_ang": 0.8, "binding_energy_eV": {"r²SCAN": 78.97, "HSE06": 78.93, "PBEsol": 78.76}, "shifts": [{"from": "free AlCl3's Al bonded to 3 Cl", "eV": {"r²SCAN": -3.67, "HSE06": -3.71, "PBEsol": -3.65}, "initial-state_part_in_r²SCAN_eV": -2.82, "final-state_part_in_r²SCAN_eV": -0.85}], "in_r²SCAN": {"bader_charge_without_and_with_the_hole_e": [2.41, 2.66], "species'_gain_of_bader_electrons_with_the_hole": 0.36, "correction_for_the_hole's_images_already_included_eV": 2.15}}, {"line": "Cl 2p3/2", "atom": "Cl2", "which_is": "Cl in AlCl2, bonded to Al", "atoms_like_it_with_itself": 2, "bond_lengths_ang": {"Al": [2.14]}, "height_over_the_clean_face's_outermost_heavy_atom_ang": 2.3, "binding_energy_eV": {"r²SCAN": 203.37, "HSE06": 203.35, "PBEsol": 203.39}, "shifts": [{"from": "free AlCl3's Cl bonded to Al", "eV": {"r²SCAN": -3.06, "HSE06": -3.08, "PBEsol": -3.05}, "initial-state_part_in_r²SCAN_eV": -2.31, "final-state_part_in_r²SCAN_eV": -0.75}], "in_r²SCAN": {"bader_charge_without_and_with_the_hole_e": [-0.82, 0.02], "species'_gain_of_bader_electrons_with_the_hole": 0.13, "correction_for_the_hole's_images_already_included_eV": 2.26}}, {"line": "N 1s", "atom": "N3", "which_is": "surface N bonded to 2 H and Si, and to Al of the species", "atoms_like_it_with_itself": 1, "bond_lengths_ang": {"H": [1.02, 1.04], "Si": [1.8], "species Al": [1.99]}, "hydrogen_bonds": ["donated to N, 2.15 Å from the H"], "height_over_the_clean_face's_outermost_heavy_atom_ang": -0.4, "binding_energy_eV": {"r²SCAN": 404.48, "HSE06": 404.54, "PBEsol": 404.4}, "in_r²SCAN": {"bader_charge_without_and_with_the_hole_e": [-1.75, -1.5], "correction_for_the_hole's_images_already_included_eV": 2.04}}, {"line": "N 1s", "atom": "N4", "which_is": "surface N bonded to H and Si, and to Al of the species", "atoms_like_it_with_itself": 1, "bond_lengths_ang": {"H": [1.01], "Si": [1.69], "species Al": [1.81]}, "height_over_the_clean_face's_outermost_heavy_atom_ang": 0.0, "binding_energy_eV": {"r²SCAN": 401.89, "HSE06": 401.93, "PBEsol": 401.98}, "in_r²SCAN": {"bader_charge_without_and_with_the_hole_e": [-1.97, -1.52], "correction_for_the_hole's_images_already_included_eV": 2.06}}], "agreement_of_the_functionals": {"shifts_whose_sign_they_agree_on": 2, "shifts_whose_sign_they_disagree_on": 0, "their_mean_span": "0.04 eV, or 1% of the shifts' mean size"}, "clean_face's_top_atoms'_binding_energies_in_r²SCAN_eV": ["N bonded to 2 H and Si, 0.0 Å deep: 403.10", "N bonded to 2 H and Si, 0.4 Å deep: 403.08"], "structure": {"about": "In Å, with z along the outward normal. The atoms with lines are numbered, and the rest of the species and the slab's nearest atoms follow.", "cell_ang": [[12.857, 0.0, 0.0], [-2.052, 12.692, 0.0], [0.0, 0.0, 21.0]], "atoms": ["Al1 0.00 0.00 0.00", "Cl2 -0.44 1.49 1.48", "N3 -1.61 0.13 -1.17", "N4 1.59 0.21 -0.85", "Cl -0.28 -1.95 0.84", "H 2.40 -0.05 -0.29", "H -2.31 -0.26 -0.54", "H -1.83 1.14 -1.22", "Si 1.94 0.97 -2.31", "Si -1.84 -0.64 -2.78", "H 1.87 -2.26 -1.03", "H -1.36 3.29 -0.17", "O 0.60 1.82 -2.70", "O -1.33 0.46 -3.84", "O 2.19 -0.10 -3.52", "O -0.99 -2.00 -2.83", "O 3.22 1.97 -2.25", "O -3.38 -1.01 -3.00", "H 1.80 -3.75 -0.39", "N -2.02 3.27 -0.93", "Si -0.51 1.87 -3.86", "N 2.17 -3.22 -1.16", "H -2.98 3.28 -0.59"]}, "run_times": ["the ground state of a slab in VASP, in PBEsol and then r²SCAN and then HSE06, with its answer to a field (122 atoms): 934 s on 16 vCPUs (AMD EPYC).", "a core hole of a slab in VASP, in PBEsol and then r²SCAN and then HSE06, 4 runs (122 atoms): 629 to 1,133 s each on 16 vCPUs (AMD EPYC, Intel Xeon)."]}